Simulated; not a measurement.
{"formula": "YMgB4", "space_group": "Pbam", "property": "plasma frequency and Fermi velocity", "method": {"name": "r²SCAN", "program": "The DFT code and BoltzTraP2 26.3.1", "known_error": "In our tests on 28 metals, its plasma frequencies missed the measured ones by 13% in the median and were mostly too high, most of all in the magnets Fe and FeSn, at 1.7 and 2.6 times the measured."}, "notes": ["BoltzTraP2 interpolated the bands from 378 irreducible k-points. The sums over the Fermi surface are at 300 K, without spin–orbit coupling. The plasma frequency is Drude's, unscreened. All electrons are taken to have one mean free path λ, which isn't calculated. Correlations that make electrons heavier are left out."], "structure": {"cell": {"a": 6.055, "b": 11.705, "c": 3.653}, "sites": [["Y", "4g", 0.1277, 0.1504, 0], ["Mg", "4g", 0.1371, 0.4105, 0], ["B", "4h", 0.0289, 0.6933, 0.5], ["B", "4h", 0.114, 0.547, 0.5], ["B", "4h", 0.1321, 0.9701, 0.5], ["B", "4h", 0.2072, 0.8119, 0.5]], "relaxed_in": "r²SCAN", "starting_structure": "a calculated one from the Alexandria database"}, "values": {"plasma_frequency_eV": 4.1, "rms_fermi_velocity_1e5_m_per_s": 7.19, "resistivity_times_mean_free_path_1e-16_ohm_m2": 23.0, "lowest_plasma_frequency_eV": 2.84, "highest_plasma_frequency_eV": 5.84, "resistivity_times_mean_free_path_along_best_axis_1e-16_ohm_m2": 11.5, "resistivity_times_mean_free_path_along_worst_axis_1e-16_ohm_m2": 46.7}, "ground_state": {"method": "r²SCAN", "program": "dft", "energy_above_hull_meV_per_atom": 84, "magnetic_order": "none"}, "notes_on_the_results": {"notes": ["The plasma frequency is 5.84 eV along c, 2.87 along a and 2.84 along b, with a root mean square of 4.10. On their own k-mesh, these sums have 0.13 states per eV and atom at the Fermi level.", "The resistivity times λ is 11.5 × 10⁻¹⁶ Ω m² along c, 45.0 along a and 46.7 along b, with a harmonic mean of 23.0."]}, "run_times": {"this_property": ["r²SCAN single point with band energies, 5 runs (24 atoms, 180 k-points): from 7 s (bands at 64 k-points) to 30 s (bands at 378 k-points) on 16 vCPUs, summing to 89 s.", "BoltzTraP2, band interpolation and Boltzmann transport, 3 runs (24 atoms, 7 bands): from 5 s (153 irreducible k-points) to 8 s (378 irreducible k-points) on 4 vCPUs (Intel Xeon), summing to 19 s.", "Together these used 25 vCPU-minutes."]}}